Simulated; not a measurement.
{"formula": "Sr2Zn2AsP2", "space_group": "C2/m", "property": "relaxed structure and formation energy", "method": {"name": "r²SCAN", "program": "dft", "known_error": "On compounds other than oxides and halides in our tests, it missed measured formation enthalpies by 0.06 eV per atom and volumes by 1.6% on average. Its competing phases and elements may have used any of our builds. Put on one zero, their energies agreed within 0.13 meV per atom in nine of ten, but about one magnetic run in fifty ended in another state."}, "notes": ["A learned potential took the relaxation's first steps, and DFT finished it. No distortion of lower symmetry was looked for, except any that an order of spins or orbitals brings, so the crystal may be unstable against one.", "The hull is built from a list of measured and predicted phases of these elements, in the same method. Most of those were relaxed by a learned potential and then loosely by DFT, which in a few left the potential's cell as it was.", "A label such as Sr1 counts that element's sites, in the structure's order.", "Our list of phases has no other structure of this formula, so none was compared."], "caution": "Some of these results are doubtful; see the notes after them.", "values": {"formation_energy_eV_per_atom": -0.955, "energy_above_hull_meV_per_atom": 13, "cohesive_energy_eV_per_atom": 3.27, "band_gap_eV": 0.31, "gap_is_direct": false, "least_direct_gap_eV": 0.35, "density_g_per_cm3": 4.64, "volume_Å3_per_atom": 22.66, "magnetic_order": "none", "dimensions_of_bonding": 3, "is_polar": false, "nearest_neighbours_Å": {"Zn–P": 2.43, "As–As": 2.48, "Sr–P": 3.03}, "neighbours": {"Sr1": "3 P (2 at 3.11 and 1 at 3.21 Å) and 4 As (2 at 3.21 and 2 at 3.29 Å)", "Sr2": "4 P (1 at 3.03 and 3 at 3.06 Å) and 2 As at 3.11 Å [SrP₄As₂ octahedron, angles 84 to 96°]", "Zn1": "4 P (1 at 2.43, 2 at 2.48 and 1 at 2.60 Å) and 3 Zn (1 at 2.94 and 2 at 3.07 Å) [ZnP₄ tetrahedron, angles 101 to 115°]", "Zn2": "3 P (1 at 2.43 and 2 at 2.47 Å), 1 As at 2.67 Å and 2 Zn at 3.07 Å [ZnP₃As tetrahedron, angles 107 to 116°]", "As": "1 As at 2.48 Å, 1 Zn at 2.67 Å (As–As–Zn 119°) and 6 Sr (2 at 3.11, 2 at 3.21 and 2 at 3.29 Å)", "P1": "4 Zn (1 at 2.43, 2 at 2.47 and 1 at 2.60 Å) and 3 Sr at 3.06 Å", "P2": "3 Zn (1 at 2.43 and 2 at 2.48 Å) and 4 Sr (1 at 3.03, 2 at 3.11 and 1 at 3.21 Å)"}, "shortest_distances_of_other_pairs_Å": {"Sr–Zn": 3.36, "Sr–Sr": 3.76}, "lowest_mixture_of_other_formulas": [{"formula": "SrZn2P2", "space_group": "P-3m1", "share_of_atoms": 0.714, "formation_energy_eV_per_atom": -0.838, "structure_is_from": "the Materials Project"}, {"formula": "SrAs", "space_group": "P-62m", "share_of_atoms": 0.286, "formation_energy_eV_per_atom": -1.291, "structure_is_from": "the Materials Project"}], "energy_above_that_mixture_meV_per_atom": 13}, "structure": {"cell": {"a": 15.97, "b": 4.178, "c": 11.759, "beta": 126.03}, "sites": [["Sr", "4i", 0.1114, 0, 0.4521], ["Sr", "4i", 0.2346, 0, 0.8399], ["Zn", "4i", 0.0891, 0, 0.1488], ["Zn", "4i", 0.4629, 0, 0.1802], ["As", "4i", 0.4256, 0, 0.3737], ["P", "4i", 0.107, 0, 0.9571], ["P", "4i", 0.3525, 0, 0.7114]], "relaxed_in": "r²SCAN", "before_relaxation": {"source": "a calculated one, made by putting other elements into a structure from the Materials Project or the Crystallography Open Database and relaxing it with the learned potential PET-OMat", "space_group": "C2/m", "cell": {"a": 16.025, "b": 4.205, "c": 11.853, "beta": 126.2}, "sites": [["Sr", "4i", 0.1115, 0, 0.4508], ["Sr", "4i", 0.2354, 0, 0.8409], ["Zn", "4i", 0.0895, 0, 0.1495], ["Zn", "4i", 0.463, 0, 0.1796], ["As", "4i", 0.4252, 0, 0.3731], ["P", "4i", 0.1074, 0, 0.9573], ["P", "4i", 0.3505, 0, 0.7092]]}}, "notes_on_the_results": {"notes": ["With a gap as narrow as this crystal's, r²SCAN can put the wrong valley lowest, as it does in Ge.", "Through its 4 As and 3 P, Sr1 shares faces with 4 Sr, edges with 5 Sr and 3 Zn, and corners with 6 Sr and 7 Zn. Through its 2 As and 4 P, Sr2 shares a face with 1 Sr, edges with 5 Sr and 5 Zn, and corners with 6 Sr (Sr–As/P–Sr 125 to 146°) and 7 Zn. Through its 4 P, Zn1 shares edges with 3 Sr and 3 Zn, and corners with 8 Sr and 4 Zn (Zn–P–Zn 111 to 115°). Through its 1 As and 3 P, Zn2 shares edges with 5 Sr and 2 Zn, and corners with 6 Sr and 4 Zn (Zn–P–Zn 111 to 116°).", "The formation energy is relative to fcc Sr (ferromagnetic in r²SCAN, unlike the real metal; the moments lower that metal by about 8 meV per Sr atom), hcp Zn, black As (not its usual form) and black P (measured enthalpies usually start from red P or else from white P, which lies higher).", "No moments survive from a start with parallel spins.", "The band gap is indirect, from the zone-boundary point k = (1, 0, 0) to a point near k = (0.55, 0, −0.02). At their nearest, the two edges' k-points lie 0.23 Å⁻¹ apart. The least direct gap lies at a point near k = (0.6, 0, 0.05). Here k is in the reciprocal axes of the conventional cell.", "In r²SCAN, a gap as narrow as this crystal's is often half the real one, or less."]}, "run_times": {"relaxation_and_ground_state": ["The learned potential PET-MAD, first guess at the structure, which DFT may not use (14 atoms): 19 s on 4 vCPUs (Intel Xeon).", "r²SCAN single point, 3 runs (14 atoms): from 10 s (40 k-points, light settings) to 20 s (36 k-points, spin-polarised) on 4 vCPUs (AMD EPYC), summing to 44 s.", "r²SCAN single point, 2 runs (14 atoms): 8 s (135 k-points) and 9 s (160 k-points) on 16 vCPUs (AMD EPYC).", "r²SCAN relaxation (14 atoms, 81 k-points, 5 steps): 13 s on 16 vCPUs (AMD EPYC).", "r²SCAN single point with band energies, 2 runs (14 atoms, 81 k-points): 12 s (bands at 47 k-points) and 18 s (bands at 133 k-points) on 16 vCPUs (AMD EPYC).", "r²SCAN single point with band energies, 2 runs (14 atoms, 81 k-points, bands at 10 k-points): 14 to 18 s each on 4 vCPUs (AMD EPYC).", "Together these used 22 vCPU-minutes."]}}